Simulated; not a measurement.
{"formula": "MgV4O8F4", "space_group": "P1", "property": "band gap", "method": {"name": "HSE06, without phonons or spin–orbit coupling", "program": "dft", "known_error": "In our tests on seven magnetic oxides of Ti or V, HSE06's gap was 0.9 to 2.2 eV wider than the measured one."}, "notes": ["Whether the gap is direct is judged in the zone of the magnetic cell, which is twice as large as the crystal's primitive cell and folds its bands.", "HSE06 can hold up moments and open a false gap in a compound that is really a metal, as many with one d electron or a mixed valence are.", "The remaining notes are on the crystal's structure and ground state.", "r²SCAN+U can choose the wrong magnetic order, or give one to a crystal that really has none.", "A U can give moments to a compound with one d electron that really has none, as it does the metal SrVO₃, and VO₂, whose ions really pair."], "caution": "The crystal's structure or ground state is in some doubt; see the notes after the results.", "structure": {"cell": {"a": 4.975, "b": 5.333, "c": 8.836, "alpha": 82.46, "beta": 77.57, "gamma": 67.19}, "sites": [["Mg", "1a", -0.0055, 0.0106, -0.0027], ["V", "1a", 0.0092, 0.6421, 0.4356], ["V", "1a", 0.2353, -0.0031, 0.6423], ["V", "1a", 0.3281, 0.434, 0.8979], ["V", "1a", 0.6595, 0.5443, 0.1654], ["O", "1a", -0.001, 0.6172, 0.0164], ["O", "1a", 0.0371, 0.3919, 0.5686], ["O", "1a", 0.1588, 0.8759, 0.4977], ["O", "1a", 0.267, 0.1811, 0.83], ["O", "1a", 0.3076, 0.5121, 0.3015], ["O", "1a", 0.3982, 0.6571, 0.7568], ["O", "1a", 0.6007, 0.3327, 0.0129], ["O", "1a", 0.7421, 0.6615, 0.3142], ["F", "1a", 0.4042, 0.8418, 0.0665], ["F", "1a", 0.6307, 0.954, 0.5415], ["F", "1a", 0.8825, 0.0284, 0.7837], ["F", "1a", 0.9195, 0.1751, 0.2011]], "relaxed_in": "r²SCAN+U (U = 1 eV on V)", "starting_structure": "a calculated one from the Materials Project"}, "values": {"band_gap_eV": 2.43, "gap_type": "indirect", "least_direct_gap_eV": 2.46, "sizes_of_the_largest_moments_within_atomic_spheres_μB": {"V": 0.75}}, "ground_state": {"method": "r²SCAN+U", "program": "dft", "energy_above_hull_meV_per_atom": 94, "band_gap_eV": 0.95, "magnetic_order": "antiferromagnetic", "kind_of_order_is_decided_in_this_method": false}, "notes_on_the_results": {"notes": ["The remaining notes are on the crystal's structure and ground state.", "The magnetic order is undecided, since the lowest states are too close to rank with confidence.", "The gap depends on the order: in r²SCAN+U and on the same k-points, another state, with a net moment of 2.0 μB per formula unit, has a gap that is 0.12 eV narrower."]}, "run_times": {"this_property": ["HSE06 single point with band energies (34 atoms, 20 k-points, bands at 6 k-points, spin-polarised): 2.8 min on 16 vCPUs (AMD EPYC)."]}}